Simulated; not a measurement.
{"formula": "C11H7BF9N3", "space_group": "P2_1", "property": "relaxed structure and formation energy", "method": {"name": "r²SCAN+rVV10", "program": "dft", "known_error": "On molecular and organic crystals with hydrogen in our tests, none with a Hubbard U, it put 14 formation energies 0.1 eV per atom below their measured enthalpies, and made volumes 5% too small, on average. Its competing phases and elements may have used any of our builds. Put on one zero, their energies agreed within 0.13 meV per atom in nine of ten, but about one magnetic run in fifty ended in another state."}, "notes": ["The hull is built from a list of measured and predicted phases of these elements, in the same method. Most of those were relaxed by a learned potential and then loosely by DFT, which in a few left the potential's cell as it was.", "The formation energy leaves out zero-point energy, which matters with so much hydrogen.", "The cohesive energy is relative to free atoms, and not to free molecules.", "An organic compound can lie far above the hull and still keep, since its bonds change only over high barriers.", "The groups are judged by their atoms' distances, and leave out bonds to metals.", "A label such as C1 counts that element's sites, in the structure's order.", "The formation energy is relative to graphite, H₂ molecules, α-rhombohedral B, N₂ molecules and F₂ molecules.", "Our list of phases has no other structure of this formula, so none was compared.", "In a crystal of molecules, the gap in r²SCAN+rVV10 was typically 35 to 45% narrower than by G₀W₀ in our tests."], "structure": {"cell": {"a": 8.043, "b": 7.603, "c": 10.55, "beta": 101.12}, "sites": [["C", "2a", -0.0027, 0, 0.2287], ["C", "2a", 0.0153, 0.6609, 0.8343], ["C", "2a", 0.0527, 0.3109, 0.2297], ["C", "2a", 0.08, 0.9896, 0.3561], ["C", "2a", 0.1325, 0.3007, 0.3579], ["C", "2a", 0.1479, 0.1399, 0.4218], ["C", "2a", 0.3069, 0.0676, 0.7452], ["C", "2a", 0.3462, 0.0158, 0.883], ["C", "2a", 0.4, 0.1913, 0.5869], ["C", "2a", 0.4161, 0.6787, 0.1811], ["C", "2a", 0.4595, 0.5455, 0.0819], ["H", "2a", 0.2781, 0.0993, 0.9401], ["H", "2a", 0.2982, 0.65, 0.2131], ["H", "2a", 0.3109, 0.8797, 0.8961], ["H", "2a", 0.4145, 0.8151, 0.1487], ["H", "2a", 0.3943, 0.4219, 0.0913], ["H", "2a", 0.421, 0.5926, -0.0166], ["H", "2a", 0.4743, 0.255, 0.5257], ["B", "2a", 0.503, 0.6334, 0.7243], ["N", "2a", 0.182, 0.0496, 0.6472], ["N", "2a", 0.2436, 0.1284, 0.5481], ["N", "2a", 0.4399, 0.1558, 0.7117], ["F", "2a", 0.0419, 0.4638, 0.1673], ["F", "2a", 0.0678, 0.3566, 0.8343], ["F", "2a", 0.0929, 0.6713, 0.9573], ["F", "2a", 0.1004, 0.8336, 0.4138], ["F", "2a", 0.1978, 0.4452, 0.4186], ["F", "2a", 0.346, 0.5969, 0.7557], ["F", "2a", 0.3709, 0.1309, 0.1637], ["F", "2a", 0.4588, 0.0063, 0.3624], ["F", "2a", 0.5005, 0.7997, 0.6654]], "relaxed_in": "r²SCAN+rVV10", "before_relaxation": {"source": "a measured one from the Crystallography Open Database", "space_group": "P2_1", "cell": {"a": 8.206, "b": 7.695, "c": 10.792, "beta": 101.72}, "sites": [["C", "2a", 0.0073, 0, 0.2356], ["C", "2a", 0.0093, 0.6575, 0.8256], ["C", "2a", 0.0549, 0.3054, 0.235], ["C", "2a", 0.0915, 0.9919, 0.3586], ["C", "2a", 0.136, 0.296, 0.3613], ["C", "2a", 0.1553, 0.1384, 0.4226], ["C", "2a", 0.3081, 0.0761, 0.7438], ["C", "2a", 0.3457, 0.0339, 0.8816], ["C", "2a", 0.4082, 0.1752, 0.5859], ["C", "2a", 0.4111, 0.663, 0.184], ["C", "2a", 0.4665, 0.5623, 0.0831], ["H", "2a", 0.286, 0.1127, 0.9296], ["H", "2a", 0.3093, 0.6124, 0.2052], ["H", "2a", 0.3161, 0.9121, 0.8968], ["H", "2a", 0.3898, 0.786, 0.1589], ["H", "2a", 0.4087, 0.4486, 0.0724], ["H", "2a", 0.4378, 0.6261, 0.0019], ["H", "2a", 0.4797, 0.2196, 0.5343], ["B", "2a", 0.4917, 0.6258, 0.7248], ["N", "2a", 0.1843, 0.0631, 0.6469], ["N", "2a", 0.251, 0.1293, 0.5491], ["N", "2a", 0.446, 0.1468, 0.7097], ["F", "2a", 0.0405, 0.4586, 0.1741], ["F", "2a", 0.0529, 0.3558, 0.8273], ["F", "2a", 0.0881, 0.6666, 0.9474], ["F", "2a", 0.1149, 0.8368, 0.4169], ["F", "2a", 0.2005, 0.4408, 0.42], ["F", "2a", 0.3463, 0.5839, 0.7598], ["F", "2a", 0.3812, 0.1339, 0.1692], ["F", "2a", 0.4641, 0.0008, 0.3544], ["F", "2a", 0.4832, 0.783, 0.6597]]}}, "values": {"formation_energy_eV_per_atom": -0.822, "energy_above_hull_meV_per_atom": 293, "cohesive_energy_eV_per_atom": 5.01, "band_gap_eV": 4.14, "gap_is_direct": true, "least_direct_gap_eV": 4.14, "density_g_per_cm3": 1.9, "volume_Å3_per_atom": 10.21, "magnetic_order": "none", "covalent_groups_of_non_metals_per_formula_unit": {"C11H7F5N3": 1, "BF4": 1}, "dimensions_of_bonding": 0, "is_polar": true, "nearest_neighbours_Å": {"C–H": 1.08, "C–N": 1.3, "C–F": 1.33, "C–C": 1.38, "B–F": 1.39}, "neighbours": {"C1, C2, C3, C4 and C5": "1 F at 1.33 Å and 2 C at 1.38 to 1.39 Å", "C6": "2 C at 1.39 Å and 1 N at 1.41 Å", "C7": "2 N at 1.30 and 1.37 Å and 1 C at 1.48 Å", "C8 and C11": "2 H at 1.09 Å (108 to 109° apart) and 2 C at 1.48 to 1.55 Å (C–C–C 102 to 106°)", "C9": "1 H at 1.08 Å and 2 N at 1.32 and 1.33 Å (N–C–N 105°)", "C10": "2 H at 1.09 Å (109° apart), 1 N at 1.46 Å and 1 C at 1.54 Å (N–C–C 101°)", "H1, H2, H3, H4, H5, H6 and H7": "1 C at 1.08 to 1.09 Å", "B": "4 F (1 at 1.39, 2 at 1.40 and 1 at 1.41 Å)", "N1": "1 C at 1.30 Å and 1 N at 1.38 Å (C–N–N 103°)", "N2": "2 C at 1.33 and 1.41 Å and 1 N at 1.38 Å", "N3": "3 C (1 at 1.32, 1 at 1.37 and 1 at 1.46 Å)", "F1, F2, F3, F4 and F5": "1 C at 1.33 Å", "F6, F7, F8 and F9": "1 B at 1.39 to 1.41 Å"}, "lowest_mixture_of_other_formulas": [{"formula": "C", "share_of_atoms": 0.328}, {"formula": "NH4BF4", "space_group": "Pnma", "share_of_atoms": 0.323, "formation_energy_eV_per_atom": -1.911, "structure_is_from": "the Materials Project"}, {"formula": "NH4(HF)3F", "space_group": "R3c", "share_of_atoms": 0.166, "formation_energy_eV_per_atom": -1.365, "structure_is_from": "the Materials Project"}, {"formula": "CF4", "space_group": "C2/c", "share_of_atoms": 0.133, "formation_energy_eV_per_atom": -2.036, "structure_is_from": "the Materials Project"}, {"formula": "N2", "space_group": "P4_2/mnm", "share_of_atoms": 0.051, "formation_energy_eV_per_atom": -0.047, "structure_is_from": "the Materials Project"}], "energy_above_that_mixture_meV_per_atom": 293}, "measured": ["Measured at 93 K: a = 8.206 Å, b = 7.695 Å, c = 10.792 Å and β = 101.72° (Campbell et al., Organic & biomolecular chemistry, 2011; COD 7151914). The relaxed volume is 5.1% smaller. In the measured cell, the relaxed fractional coordinates put every atom but H within 0.19 Å of its measured place, and every H within 0.35 Å. A measured place of H is often rough, above all where it was found with X-rays, which hardly see H and put it too near the atom that it is bonded to."], "notes_on_the_results": {"notes": ["DFT reaches this structure both by itself and after a learned potential has taken the relaxation's first steps. No distortion of lower symmetry was looked for, except any that an order of spins or orbitals brings, so the crystal may be unstable against one.", "Its volume ends 5% smaller than in the measured structure from which it began. The calculation leaves out thermal and zero-point expansion.", "The strongest bonds, judged by their lengths, form separate C₁₁H₇N₃F₅ and BF₄ groups, and the shortest contact between those is H–F at 2.09 Å. Between atoms other than H it is C–F at 2.66 Å.", "No moments survive from a start with parallel spins.", "The band gap is direct, at Γ. The valence bands are as high at a point near k = (0.5, 0.25, 0), to within 0.01 eV. Here k is in the reciprocal axes of the conventional cell."]}, "run_times": {"relaxation_and_ground_state": ["The learned potential PET-MAD, first guess at the structure, which DFT may not use (62 atoms): 45 s on 4 vCPUs (AMD EPYC).", "r²SCAN+rVV10 single point, 2 runs (62 atoms, 18 k-points, spin-polarised): 30 to 33 s each on 16 vCPUs (Intel Xeon).", "r²SCAN+rVV10 relaxation, 4 runs (62 atoms): from 22 s (12 k-points, 5 steps) to 94 s (18 k-points, 13 steps) on 16 vCPUs (Intel Xeon), summing to 3.7 min.", "r²SCAN+rVV10 single point with band energies, 2 runs (62 atoms, 18 k-points): 14 s (bands at 20 k-points) and 28 s (bands at 45 k-points) on 16 vCPUs (AMD EPYC).", "Together these used 90 vCPU-minutes."]}}